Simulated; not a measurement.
{"formula": "TmCoIn5", "space_group": "P4/mmm", "property": "phonon spectrum", "method": {"name": "harmonic phonons by finite displacements in r²SCAN", "program": "Our DFT code for the forces and phonopy 4.13 for the interpolation, with our own scripts for the force constants and sums", "known_error": "In our tests on crystals that r²SCAN makes metals without moments, the entropy at 298 K was typically 2% from the measured one and at worst 13% too low (13 crystals), the highest optical frequency at Γ, without any longitudinal shift, typically 4% and at worst 14% (14), and the zone's boundary wasn't tested."}, "notes": ["The force constants are from frozen waves at 7 distinct wavevectors, on a superlattice that is at least 12 Å across.", "The electrons are smeared by 0.15 eV, which weakens any anomaly that comes from the Fermi surface.", "The sums over the modes are given whether or not the crystal survives to each temperature, and leave out anharmonicity, thermal expansion and the electrons' part.", "The sums also lack the part of the 4f electrons that are held in the core.", "The k-points can move a metal's low modes far: in our tests a denser mesh raised one by half in one metal, and made a large imaginary one real in another.", "An instability that the Fermi surface causes between the calculated wavevectors could be missed, as could a weak one to a uniform strain.", "The Debye temperature is that of a Debye spectrum with the same mean frequency, and can lie far from the usual one, which rests on the sound waves.", "The dispersion's lines are in the reciprocal axes of the conventional cell, and run from Γ up to the wave that doubles the primitive cell. A point with * is interpolated, which is least sure for the lowest branches, and can make a real mode imaginary.", "Our tests of these vibrations against measurement had no crystal with a partly filled 4f shell in the core.", "The remaining notes are on the crystal's structure and ground state.", "Tm is calculated as trivalent, with its 4f electrons held in the core, so their moment and levels are left out. Its PAW file is pslibrary's, regenerated with an added f projector that was set by agreement with VASP.", "r²SCAN puts the magnetic metals Cr, Fe and Co too low in energy beside many of their compounds, so one that has been made can seem unstable, most of all where that element is among its competing phases."], "values": {"has_imaginary_modes": false, "highest_frequency_cm-1": 206, "optical_frequencies_at_gamma_cm-1": [72, 72, 83, 84, 84, 94, 107, 107, 121, 135, 135, 145, 145, 156, 170, 173, 200, 200], "frequencies_at_zone_boundary_cm-1": {"Z": [41, 41, 47, 47, 80, 83, 88, 88, 92, 92, 117, 117, 123, 123, 152, 153, 153, 176, 180, 198, 198], "M": [44, 54, 66, 71, 77, 77, 92, 92, 101, 104, 122, 124, 124, 130, 131, 161, 161, 161, 191, 203, 203], "A": [47, 48, 72, 72, 76, 81, 81, 83, 96, 98, 106, 116, 136, 144, 144, 146, 146, 171, 188, 203, 203], "X": [63, 63, 67, 80, 83, 83, 87, 88, 104, 110, 111, 119, 119, 124, 136, 136, 157, 166, 177, 191, 206], "R": [66, 70, 73, 74, 79, 85, 90, 91, 99, 103, 114, 116, 116, 125, 138, 150, 151, 163, 176, 195, 203]}, "dispersion_cm-1": {"(ζ, 0, 0)": {"ζ = 0": [0, 0, 0, 72, 72, 83, 84, 84, 94, 107, 107, 121, 135, 135, 145, 145, 156, 170, 173, 200, 200], "ζ = 1/8*": [18, 22, 36, 70, 73, 84, 85, 87, 92, 105, 109, 120, 133, 137, 141, 142, 158, 170, 173, 198, 200], "ζ = 1/4*": [35, 42, 67, 68, 78, 82, 88, 89, 94, 100, 113, 118, 130, 134, 135, 138, 160, 169, 175, 196, 202], "ζ = 3/8*": [51, 58, 69, 77, 84, 87, 87, 90, 93, 104, 114, 119, 125, 126, 135, 137, 159, 167, 177, 192, 205], "ζ = 1/2": [63, 63, 67, 80, 83, 83, 87, 88, 104, 110, 111, 119, 119, 124, 136, 136, 157, 166, 177, 191, 206]}, "(ζ, ζ, 0)": {"ζ = 0": [0, 0, 0, 72, 72, 83, 84, 84, 94, 107, 107, 121, 135, 135, 145, 145, 156, 170, 173, 200, 200], "ζ = 1/8*": [25, 29, 51, 69, 73, 85, 85, 90, 91, 106, 107, 119, 130, 138, 139, 139, 160, 170, 174, 198, 201], "ζ = 1/4*": [49, 51, 62, 74, 83, 83, 88, 93, 98, 106, 111, 117, 122, 130, 134, 140, 162, 170, 180, 197, 202], "ζ = 3/8*": [51, 58, 64, 72, 77, 84, 84, 91, 105, 106, 118, 125, 126, 128, 131, 144, 162, 168, 188, 200, 203], "ζ = 1/2": [44, 54, 66, 71, 77, 77, 92, 92, 101, 104, 122, 124, 124, 130, 131, 161, 161, 161, 191, 203, 203]}, "(0, 0, ζ)": {"ζ = 0": [0, 0, 0, 72, 72, 83, 84, 84, 94, 107, 107, 121, 135, 135, 145, 145, 156, 170, 173, 200, 200], "ζ = 1/8*": [12, 12, 22, 69, 69, 84, 85, 85, 93, 108, 108, 118, 133, 133, 146, 146, 155, 171, 174, 199, 199], "ζ = 1/4*": [23, 23, 44, 62, 62, 87, 87, 87, 93, 110, 111, 111, 129, 129, 150, 150, 154, 173, 176, 199, 199], "ζ = 3/8*": [34, 34, 54, 54, 64, 88, 88, 90, 91, 98, 114, 114, 125, 125, 152, 152, 153, 175, 179, 198, 198], "ζ = 1/2": [41, 41, 47, 47, 80, 83, 88, 88, 92, 92, 117, 117, 123, 123, 152, 153, 153, 176, 180, 198, 198]}}, "density_of_states": {"bin_width_cm-1": 20, "percent_of_modes": [0, 1, 7, 16, 17, 17, 15, 9, 8, 6, 5]}, "mean_frequency_cm-1": 117, "mean_frequency_by_element_cm-1": {"Tm": 98, "Co": 169, "In": 110}, "debye_temperature_of_the_mean_frequency_K": 224, "widest_gap_cm-1": 0, "zero_point_energy_meV_per_atom": 21.7, "vibrational_free_energy_meV_per_atom": {"50 K": 21, "100 K": 15, "200 K": -11, "298 K": -49, "600 K": -209, "1000 K": -481}, "vibrational_entropy_J_per_K_mol_atoms": {"50 K": 6.0, "100 K": 17.0, "200 K": 32.1, "298 K": 41.6, "600 K": 58.8, "1000 K": 71.4}, "isochoric_heat_capacity_J_per_K_mol_atoms": {"50 K": 11.4, "100 K": 19.6, "200 K": 23.4, "298 K": 24.2, "600 K": 24.8, "1000 K": 24.9}, "isochoric_specific_heat_at_298_K_J_per_g_K": 0.211, "mean_on_site_force_constant_N_per_m": {"Tm": 104, "Co": 106, "In": 93}, "rms_displacement_along_one_axis_at_298_K_Å": {"Tm": 0.081, "Co": 0.087, "In": 0.093}, "rms_displacement_along_one_axis_at_0_K_Å": {"Tm": 0.034, "Co": 0.044, "In": 0.039}, "rms_displacement_by_axis_at_298_K_Å": {"Tm": {"c": 0.084, "perpendicular to c": 0.08}, "Co": {"c": 0.097, "perpendicular to c": 0.081}, "In": {"c": 0.09, "perpendicular to c": 0.094}}}, "structure": {"cell": {"a": 4.525, "c": 7.393}, "sites": [["Tm", "1a", 0, 0, 0], ["Co", "1b", 0, 0, 0.5], ["In", "1c", 0.5, 0.5, 0], ["In", "4i", 0, 0.5, 0.3058]], "relaxed_in": "r²SCAN", "starting_structure": "a calculated one from the Materials Project"}, "ground_state": {"method": "r²SCAN", "program": "our DFT code", "energy_above_hull_meV_per_atom": 1, "magnetic_order_without_4f_moments": "none"}, "notes_on_the_results": {"notes": ["The zone's boundary is listed only where a wave doubles the cell. The softest mode there has 76% of its kinetic energy on In and 24% on Tm, and moves the atoms mostly perpendicular to c. In moves furthest.", "The spectrum has no gap wider than 6 cm⁻¹."]}, "run_times": {"this_property": ["Our DFT code, r²SCAN single point (7 atoms, 576 k-points): 25 s on 4 vCPUs (Intel Xeon).", "Our DFT code, r²SCAN single point, 30 runs: from 14 s (7 atoms, 576 k-points) to 5.6 min (28 atoms, 144 k-points) on 16 vCPUs, summing to 50 min.", "phonopy, phonon spectrum and thermal properties from given force constants (7 atoms): 1 s on 4 vCPUs (AMD EPYC).", "phonopy, phonon density of states from given force constants (7 atoms): 1 s on 4 vCPUs (AMD EPYC).", "phonopy, phonon dispersion from given force constants (7 atoms): 2 s on 4 vCPUs (AMD EPYC).", "Together these used 13 vCPU-hours."]}}